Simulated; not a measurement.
{"formula": "K3Ag3As2", "space_group": "R-3m", "property": "point defect", "of": {"defect": "K vacancy", "site": ["K", "3a", 0, 0, 0]}, "method": {"name": "r²SCAN+rVV10 supercell at one k-point, searched from several starting structures in PBEsol, corrected for its size, and set against HSE06's band edges", "program": "VASP 6.6.1, with our DFT code for the band edges and the permittivity, and pydefect 0.10.1 for the correction"}, "notes": ["The remaining notes are on the crystal's structure and ground state.", "The gap in r²SCAN+rVV10 is typically 20 to 30% too narrow, by our tests."], "caution": "Some of these results are doubtful; see the notes after them.", "structure": {"cell": {"a": 5.909, "c": 21.313}, "sites": [["K", "3a", 0, 0, 0], ["K", "6c", 0, 0, 0.4089], ["Ag", "9d", 0.5, 0, 0.5], ["As", "6c", 0, 0, 0.2557]], "relaxed_in": "r²SCAN+rVV10", "starting_structure": "a measured one from the Crystallography Open Database"}, "values": {"host_band_gap_eV": 1.64, "stable_charges": [0, -1], "transition_levels": [{"charges": "0/-1", "above_valence_band_eV": 0.08, "below_conduction_band_eV": 1.56, "kind": "shallow acceptor"}], "formation_energy_with_fermi_level_at_valence_band_top_eV": {"0": 1.44, "-1": 1.52}, "formation_energy_with_fermi_level_in_mid_gap_eV": 0.7, "growth_for_these_energies": {"favours_the_defect": "most", "chemical_potentials_from_elements_at_0_K_eV": {"K": -0.96}, "in_equilibrium_with": ["elemental Ag", "solid K₂As₃ (structure by analogy)"]}, "opposite_growth": {"chemical_potentials_from_elements_at_0_K_eV": {"K": -0.51}, "in_equilibrium_with": ["elemental Ag", "solid K₂AgAs from the Materials Project"], "adds_to_formation_energy_eV": 0.45}}, "ground_state": {"method": "r²SCAN+rVV10", "program": "our DFT code", "energy_above_hull_meV_per_atom": 0, "magnetic_order": "none"}, "notes_on_the_results": {"notes": ["Charges from +1 to −1 were calculated, in a supercell of 48 atoms whose images lie 11.5 Å apart. There, at one mean-value k-point, away from Γ, VASP relaxed six defect structures with PBEsol, and then, with r²SCAN+rVV10, the best at each charge that the defect held. A relaxation stops, often at its first step in the second functional, once it is predicted to gain under 4 meV more in the first or 8 meV in the second, and that gain is counted. One that runs out of steps may have up to 50 meV left. The size correction (after Kumagai and Oba) uses a static permittivity of 11.6 to 11.9 by axis. Of two sites it is on the one that is lowest at a charge of −1, by 0.06 eV in PBEsol. Its other charges were started only there, and on another site its levels may differ.", "Aligned by the mean electrostatic potential, HSE06's valence-band top lies 0.26 eV below r²SCAN+rVV10's, and its conduction-band bottom 0.10 eV above r²SCAN+rVV10's, whose gap is 1.28 eV with the supercell's settings. Unless it is said below, a deep level stays put while those edges move, so its depth changes by that edge's shift.", "The level (0/−1) is shallow: no deeper state of its hole was found by a search that began in PBEsol, and a hydrogen-like model with a calculated band mass of 0.81 free-electron masses binds it by roughly 0.078 eV.", "At a charge of −1, its 6 nearest K (at first 3.77 Å away) move about 0.25 Å inwards, its 6 nearest As (at first 3.79 Å away) move about 0.05 Å outwards, and its 6 nearest Ag (at first 3.94 Å away) move about 0.05 Å outwards.", "With the Fermi level less than 0.12 eV below the conduction-band bottom its energy is below zero, so it would form until it had pushed the Fermi level back."], "on_the_method": {"known_error": "This sort of defect wasn't checked systematically, but donors' levels deeper than 0.1 eV were 0.4 eV from measured ones on average, and anion vacancies' 0.6 eV; formation energies were 0.5 eV off for Schottky and Frenkel pairs, nearly all in halides, and a like calculation of neutral oxygen vacancies was 0.8 eV off."}}, "run_times": {"this_property": ["Our DFT code, r²SCAN single point, 2 runs (8 atoms): 6 s (50 k-points) and 6 s (196 k-points) on 4 vCPUs (AMD EPYC).", "Our DFT code, r²SCAN single point with band energies, 2 runs (8 atoms, 50 k-points): 4 s (bands at 12 k-points) and 7 s (bands at 48 k-points) on 4 vCPUs (AMD EPYC).", "Our DFT code, HSE06 single point with band energies (8 atoms, 108 k-points, bands at 2 k-points): 78 s on 16 vCPUs (AMD EPYC).", "Our DFT code, r²SCAN single point with band energies (8 atoms, 108 k-points, bands at 4 k-points): 8 s on 4 vCPUs (AMD EPYC).", "Our DFT code, r²SCAN DFPT Γ-point phonons, permittivity and Born charges with their ground state (8 atoms, 128 k-points, further k-points of its own for the field's response): 62 s on 16 vCPUs (AMD EPYC).", "pydefect, finite-size charge corrections, 5 runs: 2 s each on 4 vCPUs (Intel Xeon), summing to 10 s.", "Its runs, timed or not, include those on the perfect crystal, and any on an element, but not those behind its hull of competing phases."]}}